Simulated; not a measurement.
{"formula": "Ni2O(PO4)", "space_group": "Pnma", "property": "plasma frequency and Fermi velocity", "method": {"name": "r²SCAN+U (U = 2.4 eV on Ni)", "program": "The DFT code and BoltzTraP2 26.3.1", "known_error": "In our tests on 28 metals, its plasma frequencies missed the measured ones by 13% in the median and were mostly too high, most of all in the magnets Fe and FeSn, at 1.7 and 2.6 times the measured."}, "notes": ["BoltzTraP2 interpolated the bands from 300 irreducible k-points. The sums over the Fermi surface are at 300 K, without spin–orbit coupling. The plasma frequency is Drude's, unscreened. All electrons are taken to have one mean free path λ, which isn't calculated. Correlations that make electrons heavier are left out.", "These figures depend on the U, and this method can leave a real Mott insulator metallic.", "These are the figures of the magnetic order that is given, and can change much with that order.", "The remaining notes are on the crystal's structure and ground state.", "r²SCAN+U can choose the wrong magnetic order, or give one to a crystal that really has none."], "caution": "Some of these results are doubtful; see the notes after them.", "structure": {"cell": {"a": 7.066, "b": 6.257, "c": 7.472}, "sites": [["Ni", "4a", 0, 0, 0], ["Ni", "4c", 0.141, 0.25, 0.2765], ["P", "4c", 0.379, 0.25, 0.8616], ["O", "4c", 0.0525, 0.25, 0.5244], ["O", "4c", 0.1951, 0.25, 0.9766], ["O", "4c", 0.3977, 0.25, 0.36], ["O", "8d", 0.1321, 0.5557, 0.2336]], "relaxed_in": "r²SCAN+U (U = 2.4 eV on Ni)", "starting_structure": "a calculated one from the Materials Project"}, "values": {"plasma_frequency_eV": 0.73, "rms_fermi_velocity_1e5_m_per_s": 0.97, "resistivity_times_mean_free_path_1e-16_ohm_m2": 109, "lowest_plasma_frequency_eV": 0.56, "highest_plasma_frequency_eV": 0.94, "resistivity_times_mean_free_path_along_best_axis_1e-16_ohm_m2": 61.7, "resistivity_times_mean_free_path_along_worst_axis_1e-16_ohm_m2": 182, "spin_polarisation_of_current_percent": 100}, "ground_state": {"method": "r²SCAN+U", "program": "dft", "energy_above_hull_meV_per_atom": 47, "magnetic_order": "ferromagnetic"}, "notes_on_the_results": {"notes": ["The plasma frequency is 0.94 eV along b, 0.62 along a and 0.56 along c, with a root mean square of 0.73.", "The resistivity times λ is 61.7 × 10⁻¹⁶ Ω m² along b, 174 along c and 182 along a, with a harmonic mean of 109.", "The mean plasma frequency is 0.73 eV for the majority spin and 0.00 eV for the minority spin, which add in squares. In these sums the two spins have 0.22 and 0.00 states per eV and atom. With one relaxation time, the current's spin polarisation is 100%, in favour of the majority spin.", "In this method it has few carriers, whose number rests on a slight overlap of the bands, so these figures are only rough.", "The remaining notes are on the crystal's structure and ground state.", "Another structure of this formula, one from the Materials Project in space group I4_1/amd, lies 14 meV per atom below the crystal.", "The gap depends on the magnetic order: on the k-points of the final runs in r²SCAN+U, an order with opposed spins at +6.3 meV per Ni has a gap of about 0.3 eV, where the given order has none.", "The crystal comes out as a metal with its U, which suits insulators: a U favours moments, and an order of charges or orbitals that would open a gap can be missed."]}, "run_times": {"this_property": ["r²SCAN+U single point with band energies, 8 runs (32 atoms, 256 k-points, spin-polarised): from 53 s (bands at 54 k-points) to 2.5 min (bands at 128 k-points) on 16 vCPUs, summing to 13 min.", "BoltzTraP2, band interpolation and Boltzmann transport, 3 runs (32 atoms, 10 bands): from 3 s (54 irreducible k-points) to 4 s (300 irreducible k-points) on 4 vCPUs, summing to 10 s.", "Together these used 3.4 vCPU-hours."]}}